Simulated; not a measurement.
{"formula": "C14H18Cl4", "space_group": "P2_1/c", "property": "electric field gradients and quadrupole couplings", "method": {"name": "r²SCAN+rVV10", "program": "dft", "known_error": "In our tests on 74 crystals, 83 quadrupole couplings of various elements lay typically 10% from the measured ones, and within 25% four times in five, though small ones can be far off."}, "notes": ["The gradients are for atoms at rest. Vzz is the tensor's principal value of largest size. A coupling is the size of eQVzz/h, for the isotope's tabulated quadrupole moment Q (Stone, IAEA, INDC(NDS)-0833, 2021). A site's number counts its element's sites in the structure's order.", "Our tests had no ²H. Where water or a CH₃, NH₃ or NH₄ group turns, a measured coupling is an average, and can be far smaller.", "The remaining notes are on the crystal's structure and ground state.", "In a crystal of molecules, the gap in r²SCAN+rVV10 was typically 35 to 45% narrower than by G₀W₀ in our tests."], "caution": "Some of these results are doubtful; see the notes after them.", "structure": {"cell": {"a": 6.398, "b": 14.456, "c": 8.145, "beta": 106.28}, "sites": [["C", "4e", 0.0241, 0.0146, 0.1723], ["C", "4e", 0.1669, 0.5409, 0.4484], ["C", "4e", 0.194, 0.5265, 0.6225], ["C", "4e", 0.2206, 0.6934, 0.852], ["C", "4e", 0.369, 0.1779, 0.5773], ["C", "4e", 0.4007, 0.555, 0.7524], ["C", "4e", 0.4124, 0.659, 0.7948], ["H", "4e", 0.0425, 0.0262, 0.3073], ["H", "4e", 0.067, 0.6803, 0.7556], ["H", "4e", 0.2334, 0.7332, 0.3828], ["H", "4e", 0.2375, 0.1485, 0.621], ["H", "4e", 0.2976, 0.573, 0.4076], ["H", "4e", 0.3605, 0.1509, 0.4505], ["H", "4e", 0.4057, 0.6973, 0.6773], ["H", "4e", 0.42, 0.5154, 0.87], ["H", "4e", 0.4597, 0.0386, 0.7949], ["Cl", "4e", 0.2027, 0.6351, 0.0448], ["Cl", "4e", 0.3104, 0.2, 0.0496]], "relaxed_in": "r²SCAN+rVV10", "starting_structure": "a measured one from the Crystallography Open Database"}, "values": {"sites": {"C1": {"Vzz_1e21_V_per_m2": 2.85, "asymmetry": 0.14}, "C2": {"Vzz_1e21_V_per_m2": 2.74, "asymmetry": 0.22}, "C3": {"Vzz_1e21_V_per_m2": 2.74, "asymmetry": 0.37}, "C4": {"Vzz_1e21_V_per_m2": 5.12, "asymmetry": 0.15}, "C5": {"Vzz_1e21_V_per_m2": 4.79, "asymmetry": 0.17}, "C6": {"Vzz_1e21_V_per_m2": -0.83, "asymmetry": 0.87}, "C7": {"Vzz_1e21_V_per_m2": -0.76, "asymmetry": 0.25}, "H1": {"Vzz_1e21_V_per_m2": 2.85, "asymmetry": 0.07, "isotope": "2H", "quadrupole_coupling_size_MHz": 0.197, "highest_NQR_line_MHz": 0.151}, "H2": {"Vzz_1e21_V_per_m2": 2.7, "asymmetry": 0.06, "isotope": "2H", "quadrupole_coupling_size_MHz": 0.187, "highest_NQR_line_MHz": 0.143}, "H3": {"Vzz_1e21_V_per_m2": 2.76, "asymmetry": 0.06, "isotope": "2H", "quadrupole_coupling_size_MHz": 0.191, "highest_NQR_line_MHz": 0.146}, "H4": {"Vzz_1e21_V_per_m2": 2.75, "asymmetry": 0.07, "isotope": "2H", "quadrupole_coupling_size_MHz": 0.19, "highest_NQR_line_MHz": 0.146}, "H5": {"Vzz_1e21_V_per_m2": 2.81, "asymmetry": 0.06, "isotope": "2H", "quadrupole_coupling_size_MHz": 0.195, "highest_NQR_line_MHz": 0.149}, "H6": {"Vzz_1e21_V_per_m2": 2.69, "asymmetry": 0.06, "isotope": "2H", "quadrupole_coupling_size_MHz": 0.186, "highest_NQR_line_MHz": 0.142}, "H7": {"Vzz_1e21_V_per_m2": 2.65, "asymmetry": 0.01, "isotope": "2H", "quadrupole_coupling_size_MHz": 0.183, "highest_NQR_line_MHz": 0.138}, "H8": {"Vzz_1e21_V_per_m2": 2.76, "asymmetry": 0.05, "isotope": "2H", "quadrupole_coupling_size_MHz": 0.191, "highest_NQR_line_MHz": 0.145}, "H9": {"Vzz_1e21_V_per_m2": 2.72, "asymmetry": 0.04, "isotope": "2H", "quadrupole_coupling_size_MHz": 0.188, "highest_NQR_line_MHz": 0.143}, "Cl1": {"Vzz_1e21_V_per_m2": 33.5, "asymmetry": 0.01, "Vzz_axis": "towards a neighbouring C", "isotope": "35Cl", "quadrupole_coupling_size_MHz": 66.1, "highest_NQR_line_MHz": 33.1}, "Cl2": {"Vzz_1e21_V_per_m2": 34.2, "asymmetry": 0.02, "Vzz_axis": "towards a neighbouring C", "isotope": "35Cl", "quadrupole_coupling_size_MHz": 67.5, "highest_NQR_line_MHz": 33.7}}}, "ground_state": {"method": "r²SCAN+rVV10", "program": "dft", "energy_above_hull_meV_per_atom": 92, "magnetic_order": "none"}, "notes_on_the_results": {"notes": ["By Löwdin's projections, Cl1's p orbital along the axis of Vzz holds 1.32 electrons, and the two across it 1.96 each on average; Cl2's p orbital along the axis of Vzz holds 1.30 electrons, and the two across it 1.96 each on average. These counts move charge from anions to cations, so they compare only between sites with like neighbours, and to about 0.03 electron. In our tests such counts followed large changes of a gradient, but not always those of about 10%.", "Where the asymmetry is near 1, Vzz's sign and axis say little.", "The remaining notes are on the crystal's structure and ground state.", "Its volume ends 7% smaller than in the measured structure from which it began. The calculation leaves out thermal and zero-point expansion."]}, "run_times": {"this_property": ["r²SCAN+rVV10 single point with electric field gradients (72 atoms, 60 k-points): 26 s on 16 vCPUs (Intel Xeon).", "r²SCAN+rVV10 single point (72 atoms, 60 k-points): 61 s on 16 vCPUs (Intel Xeon).", "Together these used 23 vCPU-minutes."]}}